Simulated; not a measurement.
{"formula": "MgZn2O3", "space_group": "P-3m1", "property": "band gap under pressure", "method": {"name": "r²SCAN, from cells of slightly less and more volume with the shape and atoms relaxed, at 0 K", "program": "dft", "known_error": "In our tests of r²SCAN on nine mostly stiff crystals without moments, the gap's dE/d ln V was on average 1.0 eV from the measured one and its dE/dP 7 meV per GPa, though a soft crystal's error per GPa can be many times that."}, "notes": ["The remaining notes are on the crystal's structure and ground state.", "The gap in r²SCAN is typically 20 to 30% too narrow, by our tests."], "caution": "The crystal's structure or ground state is in some doubt; see the notes after the results.", "values": {"gap_slope_with_pressure_meV_per_GPa": 32.0, "gap_slope_with_log_volume_eV": -5.86, "least_direct_gap_slope_with_log_volume_eV": -5.86, "hydrostatic_bulk_modulus_GPa": 183}, "structure": {"cell": {"a": 3.006, "c": 7.342}, "sites": [["Mg", "1a", 0, 0, 0], ["Zn", "2d", "1/3", "2/3", 0.3317], ["O", "1b", 0, 0, 0.5], ["O", "2d", "1/3", "2/3", 0.8386]], "relaxed_in": "r²SCAN", "starting_structure": "a calculated one from the Alexandria database"}, "ground_state": {"method": "r²SCAN", "program": "dft", "energy_above_hull_meV_per_atom": 68, "band_gap_eV": 2.62, "magnetic_order": "none"}, "notes_on_the_results": {"notes": ["With 2% less and more volume (steps of 0.02 in ln V), and the shape and atoms relaxed, the pressure changes by +3.83 and −3.51 GPa, which is a bulk modulus of 183 GPa. Each 1% of volume changes a by 0.34% and c by 0.33%.", "The r²SCAN gap changes by +119 meV when squeezed and by −116 meV when stretched, so dE/d ln V is −5.86 eV and dE/dP is 32.0 meV per GPa.", "The gap stays direct, so the least direct gap has nearly the same slope.", "The remaining notes are on the crystal's structure and ground state.", "Another structure of this formula, one from Alexandria in space group Cc, lies 21 meV per atom below the crystal."]}, "run_times": {"this_property": ["r²SCAN relaxation in a fixed cell, 5 runs (6 atoms, 576 k-points): from 6 s (1 step) to 9 s (4 steps) on 4 vCPUs (Intel Xeon), summing to 33 s.", "r²SCAN single point with band energies, 3 runs (6 atoms, bands at 57 k-points): from 6 s (243 k-points) to 6 s (144 k-points) on 4 vCPUs (Intel Xeon), summing to 18 s.", "Together these used 3.4 vCPU-minutes."]}}